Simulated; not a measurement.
{"formula": "AgCu2GeF8", "space_group": "P-1", "property": "a calculation that gave no result", "of": {"calculation": "the phonons' Boltzmann equation", "settings": {"functional": "r2SCAN", "temperature": 300, "grain": 100}}, "method": {"name": "the phonons' Boltzmann equation, for the crystal as relaxed in r²SCAN", "program": "dft"}, "notes": ["The remaining notes are on the crystal's structure and ground state.", "Without a U, r²SCAN can turn an insulating oxide or halide with moments into a metal.", "r²SCAN can give a metal moments that are too large, or that the real one lacks, and can choose the wrong order."], "caution": "Some of these results are doubtful; see the notes after them.", "structure": {"cell": {"a": 4.558, "b": 4.957, "c": 7.105, "alpha": 77.58, "beta": 82.79, "gamma": 82.65}, "sites": [["Ag", "1a", 0, 0, 0], ["Cu", "2i", 0.404, 0.4954, 0.2171], ["Ge", "1b", 0, 0, 0.5], ["F", "2i", 0.1948, 0.8149, 0.7016], ["F", "2i", 0.2641, 0.8426, 0.3324], ["F", "2i", 0.2242, 0.2853, 0.4657], ["F", "2i", 0.3571, 0.2991, 1.0018]], "relaxed_in": "r²SCAN", "starting_structure": "a calculated one from the Alexandria database"}, "ground_state": {"method": "r²SCAN", "program": "dft", "energy_above_hull_meV_per_atom": 80, "magnetic_order": "ferromagnetic", "kind_of_order_is_decided_in_this_method": false}, "notes_on_the_results": {"notes": ["Those differ slightly, which adds to the error of any difference between the runs, and can by itself fail a check.", "The conductivity isn't settled, since in 15 of the 71 pairs of displaced supercells the electrons settled with other magnetic moments than the crystal's at rest. The supercells have other k-points and another smearing than the ground state, which can change a metal's moments too.", "The remaining notes are on the crystal's structure and ground state.", "The magnetic order is undecided, since the lowest states are too close to rank with confidence.", "The ground state's Fermi level lies about 0.2 eV above a gap of about 0.9 eV, with 1 electron between them for every 12 atoms, and about 0.2 eV below a gap of about 0.6 eV, with 1 hole between them for every 12 atoms."]}, "run_times": {"this_calculation": ["Drawing of randomly displaced supercells: 3 s on 4 vCPUs (AMD EPYC).", "r²SCAN single point, 143 runs (spin-polarised): from 42 s (48 atoms, 36 k-points) to 6.9 min (60 atoms, 48 k-points) on 16 vCPUs, summing to 4.7 h.", "r²SCAN single point, 3 runs (36 atoms, spin-polarised): from 3.1 min (36 k-points) to 5.1 min (45 k-points) on 16 vCPUs (Intel Xeon), summing to 12 min.", "Together these used 79 vCPU-hours."]}}